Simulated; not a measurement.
{"formula": "ZrCr3", "space_group": "R-3m", "property": "magnetic ground state among collinear orders", "method": {"name": "r²SCAN", "program": "dft", "known_error": "On metals of V to Ni other than oxides and halides in our tests, it told rightly whether a magnet has a net moment or is an antiferromagnet in 82 of 96, made strong magnets' net moments 14% too large on average, and gave moments to 13 of 22 that have no magnetic order. Its competing phases and elements may have used any of our builds. Put on one zero, their energies agreed within 0.13 meV per atom in nine of ten, but about one magnetic run in fifty ended in another state."}, "notes": ["The moments are spins alone, and a site's is that within a sphere whose radius is about 0.4 of its atom's shortest bond.", "A label such as Zr1 counts that element's sites, in the structure's order.", "Moments that are too large can reverse the polarisation's sign, as they do in iron.", "r²SCAN puts the magnetic metals Cr, Fe and Co too low in energy beside many of their compounds, so one that has been made can seem unstable, most of all where that element is among its competing phases.", "In our tests r²SCAN made most magnetic metals' net moments too large, a few by over half. A weak moment can be several times too large, and even a large one may not be real.", "r²SCAN's large moments on Cr made several metals' volumes over 5% too large in our tests."], "caution": "Some of these results are doubtful; see the notes after them.", "values": {"magnetic_order": "ferrimagnetic", "kind_of_order_is_decided_in_this_method": true, "net_moment_μB_per_formula_unit": 2.58, "magnetisation_T": 0.46, "site_moments_μB": {"Zr1": -0.48, "Zr2": -0.45, "Cr1": -2.61, "Cr2": -2.42, "Cr3": 2.68}, "spin_polarisation_at_fermi_level_percent": -49, "list_of_orders": [{"order": "the ground state's order (spins opposed in all of the Cr2–Cr3 pairs at 2.44 Å)", "energy_meV_per_magnetic_atom": 0}, {"order": "spins opposed in half of the Cr2–Cr3 pairs at 2.44 Å (1.7 to 2.5 μB on Cr)", "energy_meV_per_magnetic_atom": 218}]}, "structure": {"cell": {"a": 5.442, "c": 22.876}, "sites": [["Zr", "3a", 0, 0, 0], ["Zr", "6c", 0, 0, 0.1424], ["Cr", "3b", 0, 0, 0.5], ["Cr", "6c", 0, 0, 0.3337], ["Cr", "18h", 0.1678, 0.8322, 0.4152]], "relaxed_in": "r²SCAN", "starting_structure": "a guess, made by putting other elements into a known structure and scaling its cell"}, "ground_state": {"method": "r²SCAN", "program": "dft", "energy_above_hull_meV_per_atom": 230}, "notes_on_the_results": {"notes": ["By their coarse meshes of k-points, the list's energies can be several meV off.", "The polarisation is averaged over about 0.1 eV, and is negative since it favours the minority spin.", "The crystal's relaxation moved far from the starting structure.", "Spins are opposed in all of the Cr2–Cr3 pairs at 2.44 Å and in all of the Cr1–Cr3 pairs at 2.50 Å.", "This is the lowest state found from 68 collinear starts. The list's distances and energies, per Cr, are from rougher runs with fewer k-points, on one structure close to the final one. With the two compared states relaxed and with the full k-points, this state lies 80 meV per Cr below the state without moments."]}}